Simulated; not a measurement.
{"formula": "TiTaWRh", "space_group": "F-43m", "property": "Bader charges", "method": {"name": "r²SCAN, with Bader's analysis of the density", "program": "our DFT code", "known_error": "In our tests on over 100 crystals, our DFT code's and VASP's mean charges of an element differed by 0.01 e in the median, and by about 0.3 e at most, in perchlorates, where our DFT code's match a calculation with all the electrons."}, "notes": ["A Bader charge is not an oxidation state: in a salt it's usually smaller, and in an alloy it also counts how the atoms share the space.", "Our own script averages the atoms' charges, and gives any maximum of the density on a bond between two like atoms of a non-metal or metalloid to those atoms.", "Electrons between the atoms, as in an electride, count as an atom's unless the density has a maximum there.", "The values leave out spin–orbit coupling."], "values": {"mean_charges_e": {"Ti": 1.39, "Ta": 0.96, "W": -0.94, "Rh": -1.4}, "mean_basin_volumes_Å3": {"Ti": 9.5, "Ta": 14.3, "W": 20.0, "Rh": 19.1}}, "structure": {"cell": {"a": 6.315}, "sites": [["Ti", "4a", 0, 0, 0], ["Ta", "4b", 0.5, 0.5, 0.5], ["W", "4c", 0.25, 0.25, 0.25], ["Rh", "4d", 0.75, 0.75, 0.75]], "relaxed_in": "r²SCAN", "starting_structure": "a calculated one from the Alexandria database"}, "ground_state": {"method": "r²SCAN", "program": "our DFT code", "energy_above_hull_meV_per_atom": 72, "magnetic_order": "none"}, "run_times": {"this_property": ["Our DFT code, r²SCAN single point with Bader charges (4 atoms, 15×15×15 k-mesh): 20 s on 4 vCPUs (Intel Xeon)."]}}